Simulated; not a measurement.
{"formula": "Pd6Au2Si", "space_group": "Amm2", "property": "optical response and colour of a metal", "method": {"name": "r²SCAN", "program": "dft", "known_error": "In our tests on 21 metals, its reflectance near 633 nm missed the measured one by 4 percentage points in the median, but by 19 to 28 in copper, TiN and AuAl₂, and in an earlier test by 38 in VN."}, "notes": ["The spectrum is that of independent particles, without local fields or spin–orbit coupling. The free electrons' damping isn't calculated, but taken as 0.1 eV. The transitions between bands are smeared by 0.1 eV, and their lifetimes, which would smooth peaks and dips, are left out.", "A reflectance is a flat surface's at normal incidence, and the colour is that of its mirror reflection in daylight. They and ε are means over polarisations. The film is free-standing and has that mean ε, and the sunlight is AM1.5G. The sphere is far smaller than the wavelength, and a value for a range is a mean over photon energy.", "r²SCAN puts the filled d bands of Au too high, so any transitions from them begin too low, in a true metal by some tenths of an eV.", "The lowest plasmon is taken as the first energy at which ε₁ rises through zero with an ε₂ under 2, or under 5 if that zero is sharp."], "structure": {"cell": {"a": 2.87, "b": 12.833, "c": 7.549}, "sites": [["Pd", "2a", 0, 0, 0], ["Pd", "2b", 0.5, 0, 0.3325], ["Pd", "4d", 0, 0.1177, 0.582], ["Pd", "4e", 0.5, 0.1751, 0.8943], ["Au", "4d", 0, 0.1755, 0.2154], ["Si", "2b", 0.5, 0, 0.7434]], "relaxed_in": "r²SCAN", "starting_structure": "a calculated one from the Alexandria database"}, "values": {"unscreened_plasma_energy_of_free_electrons_eV": 4.98, "least_unscreened_plasma_energy_over_polarisations_eV": 4.1, "polarisation_of_plasmon_and_onset": "along a", "lowest_plasmon_eV": null, "interband_onset_eV": null, "reflectance_percent": {"450 nm": 55, "550 nm": 58, "633 nm": 62, "650 nm": 62}, "permittivity_at_633_nm": {"ε1": -7.7, "ε2": 19}, "interband_ε2": {"0.5 eV": 84, "0.75 eV": 42, "1 eV": 36, "1.25 eV": 32, "1.5 eV": 26, "2 eV": 18, "3 eV": 10, "5 eV": 5.3}, "plasmonic_quality_−ε1/ε2_at_633_nm": 0.4, "colour_CIELAB": {"L*": 81, "a*": 2, "b*": 3, "C*": 3}, "sunlight_absorbed_by_an_opaque_piece_percent": 36, "daylight_through_a_10_nm_film_percent": 26, "width_of_hyperbolic_range_eV": 0.0, "absorption_of_a_small_sphere_in_water_um2_per_um3": {"400 to 700 nm": 19, "700 to 1350 nm": 4.8}, "mean_interband_ε2_from_800_to_2500_nm": 40}, "ground_state": {"method": "r²SCAN", "program": "dft", "energy_above_hull_meV_per_atom": 42, "magnetic_order": "none"}, "notes_on_the_results": {"notes": ["The free electrons' plasma energy is 4.98 eV (6.2 along a, 4.3 along b and 4.1 along c). The plasmon is given for light polarised along a, where the crystal conducts best. That polarisation's ε₁ first rises through zero at 5.76 eV, but with an ε₂ of 3.7 that is too damped to count as a plasmon. With such a loss a zero counts only if its width is under a fifth of its energy, and this one's width is more than that energy. That polarisation has no plasmon up to 24 eV.", "For light polarised along a, the ε₂ of the transitions between bands is already over 1 at 0.3 eV, the lowest energy that is looked at, so no onset is given.", "At 633 nm, depending on the polarisation, it reflects 60% along a, 61% along b and 64% along c, a contrast of 4 points.", "The absorption of a small sphere of it in water has no strong, clear peak between 0.5 and 5 eV, but rises to 83 μm² per μm³ by 5 eV. The sphere's plasmon needs ε₁ near −3.5 and a small ε₂.", "From 5.76 eV to 6.11 eV, ε₁ is negative for one polarisation and positive for another. But to count as hyperbolic it has to be larger in size than ε₂ in both, and no such range is 0.05 eV wide. Within that stretch it comes nearest at 5.85 eV, where ε is 0.14 + 3.6i along a, −0.03 + 4.3i along b and −0.16 + 4.3i along c."]}, "run_times": {"this_property": ["r²SCAN single point with independent-particle optics (9 atoms, 468 k-points, 117-point k-mesh for the optics, 152 bands, k·p interpolation between the k-points): 3.4 min on 4 vCPUs (AMD EPYC)."]}}